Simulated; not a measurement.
{"formula": "Sr3CrTi2O9", "space_group": "P-3m1", "property": "magnetic ground state among collinear orders", "method": {"name": "r²SCAN", "program": "dft", "known_error": "On insulators without a U in our tests, it told rightly whether a magnet has a net moment or is an antiferromagnet in 124 of 135, missed measured ordered moments by 0.4 μB on average, and gave an order to 9 of 22 that really have none. Its competing phases and elements may have used any of our builds. Put on one zero, their energies agreed within 0.13 meV per atom in nine of ten, but about one magnetic run in fifty ended in another state."}, "notes": ["The moments are spins alone, and a site's is that within a sphere whose radius is about 0.4 of its atom's shortest bond."], "caution": "Some of these results are doubtful; see the notes after them.", "values": {"magnetic_order": "antiferromagnetic", "kind_of_order_is_decided_in_this_method": true, "net_moment_μB_per_formula_unit": 0.0, "site_moments_μB": {"Cr": [1.59, -1.59]}, "list_of_orders": [{"order": "the ground state's order (spins opposed in 2/3 of the Cr–Cr pairs at 5.48 Å and none at 6.72 Å)", "energy_meV_per_magnetic_atom": -1.6}, {"order": "spins opposed in 2/3 of the Cr–Cr pairs at 5.48 Å and all at 6.72 Å", "energy_meV_per_magnetic_atom": -1.1}, {"order": "parallel spins", "energy_meV_per_magnetic_atom": 0}, {"order": "spins opposed in none of the Cr–Cr pairs at 5.48 Å and all at 6.72 Å", "energy_meV_per_magnetic_atom": 17.9}]}, "structure": {"cell": {"a": 5.482, "c": 6.715}, "sites": [["Sr", "1a", 0, 0, 0], ["Sr", "2d", "1/3", "2/3", 0.3348], ["Cr", "1b", 0, 0, 0.5], ["Ti", "2d", "1/3", "2/3", 0.8307], ["O", "3e", 0.5, 0, 0], ["O", "6i", 0.1645, 0.8355, 0.664]], "relaxed_in": "r²SCAN", "starting_structure": "a calculated one from the Alexandria database"}, "ground_state": {"method": "r²SCAN", "program": "dft", "energy_above_hull_meV_per_atom": 7}, "notes_on_the_results": {"notes": ["By their coarse meshes of k-points, the list's energies can be several meV off.", "Spins are opposed in 2/3 of the Cr–Cr pairs at 5.48 Å and in none at 6.72 Å. The spins form alternating (100) layers, 4.7 Å apart.", "This is the lowest state found from 12 collinear starts. The list's distances and energies, per Cr, are from rougher runs with fewer k-points, on the structure to which parallel spins first relaxed. With the two compared states relaxed and with the full k-points, this state lies 18.3 meV per Cr below parallel spins. The list leaves out further states, from +37 up.", "The starting structure's symmetry leaves electrons in a partly filled degenerate level, which this order's lower symmetry splits. Parallel spins weren't found with the same distortion, so the small difference between the two may hold more than a coupling of the spins.", "In its magnetic order, a distortion strains the crystal by up to 0.7% and shifts atoms by up to 0.04 Å, which is averaged out in the structure that is given. Before that averaging, Cr has 6 O (4 at 1.89 and 2 at 1.96 Å).", "Without a U, the gap in r²SCAN of a compound with moments on an open d shell can be several times too narrow."]}}